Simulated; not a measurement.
{"series": "OH on the dangling bonds in a stack of SiO₂ on strained Si₀.₇₅Ge₀.₂₅(001)", "what_changes": "the site", "about": "These values are gathered from the members' own records, and the series may have further members that aren't given here. A pair of members is compared in the methods that have both. The methods disagree on it if two put it in opposite orders, each by more than any stated margin, and it's otherwise too close to tell if one is within that margin. Signs are counted likewise. A percentage is null where the mean size is within the margin. Agreement between methods doesn't show that they're right.", "quantities": [{"quantity": "the binding energy against the free atoms or radicals, in eV, with the Fermi level at mid-gap in Si₀.₇₅Ge₀.₂₅", "methods_and_checks": ["Plane-wave PAW DFT, with waves that fade out about a cutoff of 510 eV and end at 561, the one k-point (¼, ¼, ¼) and 0.01 eV of Gaussian smearing. The meta-GGA r²SCAN and the screened hybrid HSE06 each relaxed all the atoms, at a fixed lattice. The learned potential PET-MAD proposed the forms. Each defect is in its lowest held charge, and a group such as OH is whole unless a note says otherwise. A layer's band edges are calculated apart, in the same functional on a k-mesh, and lined up by the potential at its inner atoms. They are the bulk material's, and lack a thin layer's confinement, though a monolayer's are those of the lone sheet. A crystal's have r²SCAN's shift from spin–orbit coupling, which nothing else has, and a glass's lie in the tails of its bands. Against 10 measured activation energies of H₂'s reaction with dangling bonds and of the H's loss, with zero-point terms, HSE06 was 0.35 eV off on average (16% of their size). That missed our marks, but beat predicting no change between like cases. The others' mean misses were: HISS 0.36 eV (17%), r²SCAN 0.39 eV (18%). At the Si and Ge of a channel, its barriers counted from H₂ in the gas were on average 0.33 eV too low (21%), and its energies to free an H atom 0.48 eV too high (18%). Some of the measured barriers count from H₂ dissolved in the oxide, which could move that first error by 0.1 eV (6%) either way. Those are all in Si, SiGe, SiC or SiO₂, and no other material's, passivant's or step's energy was checked. r²SCAN's anharmonic X–H stretches were on average 2.6% from 12 measured ones, some of them on free surfaces. That failed our check, as it did no better between like cases than predicting no change. Against 10 measured levels of dangling bonds at Si and SiC under SiO₂, HSE06 was 0.58 eV off on average (28% of the gap). That failed our check, as it did no better between like cases than predicting no change. On Si its +1/0 levels were on average 0.31 eV too low (28%), and its 0/−1 levels 0.13 eV too high (12%). On SiC those of a C adatom over a second-layer C, which may not be the measured centre, were 2.01 eV too high (62%). Against 46 measured levels of main-group defects in bulk crystals, placed in the middle of such stacks' channels, HSE06 gave a value for 43, and was 0.13 eV off on average (7% of the gap). That missed our marks, but beat predicting no change between like cases. Against 24 measured levels of transition metals placed likewise, HSE06 was 0.18 eV off on average (13% of the gap). That passed our check. Against 9 measured levels in insulators, which are less surely assigned, HSE06 gave a value for 7, and was 0.54 eV off on average (8% of the insulator's calculated gap), mostly too low. That missed our marks, but beat predicting no change between like cases. Against 36 measured valence offsets at insulators, HSE06 was 0.73 eV off on average (36% of their size), mostly too low. That missed our marks, but beat predicting no change between like cases. HSE06's isotropic hyperfine couplings were a median of 22% from 9 measured ones. That missed our marks, but beat predicting no change between like cases. On SiO₂ on strained Si₀.₇₅Ge₀.₂₅(001): The disorder of so small a cell leaves a built-in field of about 0.5 V/nm in the film, in HSE06, which shifts its levels with depth. The alloy's order has two planes of pure Si and two of half Ge in turn, which a trend with depth will follow. The three planes beside interface 2 have no Ge."], "members": [{"member": "a dangling bond on O, backed by one Si, at H115, 5.4 Å into the amorphous SiO₂ from interface 1, strained Si₀.₇₅Ge₀.₂₅(001) under SiO₂", "note": "At mid-gap HSE06 has the charge −1 when bare, and 0 with the passivant. The stack was built round an H atom at this site, so a larger passivant may have less room than one that was there as the insulator grew. Bare: In HSE06 charge 0 has a partly filled orbital.", "HSE06": 1.3, "HISS": 1.29, "r²SCAN": 1.2}, {"member": "a dangling bond on Si, backed by three O, at H113, 3.6 Å into the amorphous SiO₂ from interface 2, strained Si₀.₇₅Ge₀.₂₅(001) under SiO₂", "note": "The stack was built round an H atom at this site, so a larger passivant may have less room than one that was there as the insulator grew. Bare: In r²SCAN the search found a lower electronic state for charge −1, whose energy is given without a relaxation of its own. Bare: In charge 0 the atoms ended in different forms in HSE06 and r²SCAN, so part of their difference is one of structure.", "HSE06": 5.86, "HISS": 5.98, "r²SCAN": 5.9}, {"member": "a dangling bond on Si, backed by three Si, at H110, 0.8 Å into the Si₀.₇₅Ge₀.₂₅ from interface 2, strained Si₀.₇₅Ge₀.₂₅(001) under SiO₂", "note": "The stack was built round an H atom at this site, so a larger passivant may have less room than one that was there as the insulator grew.", "HSE06": 4.43, "HISS": 4.51, "r²SCAN": 4.54}, {"member": "a dangling bond on Si, backed by two Si and one Ge (a centre of the Pb family), at H106, 0.9 Å into the Si₀.₇₅Ge₀.₂₅ from interface 1, strained Si₀.₇₅Ge₀.₂₅(001) under SiO₂", "note": "The stack was built round an H atom at this site, so a larger passivant may have less room than one that was there as the insulator grew. With the passivant: In HSE06 these atoms have left their sites in the clean stack, by up to 2.7 Å: in charge 0, O107. The energies and levels of such a charge include that rearrangement. ", "HSE06": 4.91, "HISS": 5.05, "r²SCAN": 5.0}, {"member": "a dangling bond on Si, backed by two Si and one Ge (a model of the Pb1 centre), at H109, 1.0 Å into the Si₀.₇₅Ge₀.₂₅ from interface 1, strained Si₀.₇₅Ge₀.₂₅(001) under SiO₂", "note": "The stack was built round an H atom at this site, so a larger passivant may have less room than one that was there as the insulator grew.", "HSE06": 4.2, "HISS": 4.27, "r²SCAN": 4.31}, {"member": "a dangling bond on Si, backed by two Si and one O, at H111, 0.8 Å into the Si₀.₇₅Ge₀.₂₅ from interface 2, strained Si₀.₇₅Ge₀.₂₅(001) under SiO₂", "note": "The stack was built round an H atom at this site, so a larger passivant may have less room than one that was there as the insulator grew.", "HSE06": 4.39, "HISS": 4.45, "r²SCAN": 4.54}], "agreement": {"margin": 0.05, "all methods": {"on_each_member's_sign": {"agree": 6, "disagree": 0}, "on_each_pair's_order": {"agree": 14, "disagree": 0, "too_close_to_tell": 1}}, "HISS against HSE06": {"on_each_member's_sign": {"agree": 6, "disagree": 0}, "on_each_pair's_order": {"agree": 14, "disagree": 0, "too_close_to_tell": 1}, "mean_difference": 0.0767, "mean_absolute_difference_as_percent_of_the_mean_size": 1.9, "mean_absolute_difference_in_changes_between_members_as_percent_of_their_mean_size": 3.8}, "r²SCAN against HSE06": {"on_each_member's_sign": {"agree": 6, "disagree": 0}, "on_each_pair's_order": {"agree": 14, "disagree": 0, "too_close_to_tell": 1}, "mean_difference": 0.0667, "mean_absolute_difference_as_percent_of_the_mean_size": 2.4, "mean_absolute_difference_in_changes_between_members_as_percent_of_their_mean_size": 5.9}}}, {"quantity": "the energy that passivation takes up, in eV, with atoms exchanged with their elements and the Fermi level at mid-gap in Si₀.₇₅Ge₀.₂₅", "methods_and_checks": ["Plane-wave PAW DFT, with waves that fade out about a cutoff of 510 eV and end at 561, the one k-point (¼, ¼, ¼) and 0.01 eV of Gaussian smearing. The meta-GGA r²SCAN and the screened hybrid HSE06 each relaxed all the atoms, at a fixed lattice. The learned potential PET-MAD proposed the forms. Each defect is in its lowest held charge, and a group such as OH is whole unless a note says otherwise. A layer's band edges are calculated apart, in the same functional on a k-mesh, and lined up by the potential at its inner atoms. They are the bulk material's, and lack a thin layer's confinement, though a monolayer's are those of the lone sheet. A crystal's have r²SCAN's shift from spin–orbit coupling, which nothing else has, and a glass's lie in the tails of its bands. Against 10 measured activation energies of H₂'s reaction with dangling bonds and of the H's loss, with zero-point terms, HSE06 was 0.35 eV off on average (16% of their size). That missed our marks, but beat predicting no change between like cases. The others' mean misses were: HISS 0.36 eV (17%), r²SCAN 0.39 eV (18%). At the Si and Ge of a channel, its barriers counted from H₂ in the gas were on average 0.33 eV too low (21%), and its energies to free an H atom 0.48 eV too high (18%). Some of the measured barriers count from H₂ dissolved in the oxide, which could move that first error by 0.1 eV (6%) either way. Those are all in Si, SiGe, SiC or SiO₂, and no other material's, passivant's or step's energy was checked. r²SCAN's anharmonic X–H stretches were on average 2.6% from 12 measured ones, some of them on free surfaces. That failed our check, as it did no better between like cases than predicting no change. Against 10 measured levels of dangling bonds at Si and SiC under SiO₂, HSE06 was 0.58 eV off on average (28% of the gap). That failed our check, as it did no better between like cases than predicting no change. On Si its +1/0 levels were on average 0.31 eV too low (28%), and its 0/−1 levels 0.13 eV too high (12%). On SiC those of a C adatom over a second-layer C, which may not be the measured centre, were 2.01 eV too high (62%). Against 46 measured levels of main-group defects in bulk crystals, placed in the middle of such stacks' channels, HSE06 gave a value for 43, and was 0.13 eV off on average (7% of the gap). That missed our marks, but beat predicting no change between like cases. Against 24 measured levels of transition metals placed likewise, HSE06 was 0.18 eV off on average (13% of the gap). That passed our check. Against 9 measured levels in insulators, which are less surely assigned, HSE06 gave a value for 7, and was 0.54 eV off on average (8% of the insulator's calculated gap), mostly too low. That missed our marks, but beat predicting no change between like cases. Against 36 measured valence offsets at insulators, HSE06 was 0.73 eV off on average (36% of their size), mostly too low. That missed our marks, but beat predicting no change between like cases. HSE06's isotropic hyperfine couplings were a median of 22% from 9 measured ones. That missed our marks, but beat predicting no change between like cases. On SiO₂ on strained Si₀.₇₅Ge₀.₂₅(001): The disorder of so small a cell leaves a built-in field of about 0.5 V/nm in the film, in HSE06, which shifts its levels with depth. The alloy's order has two planes of pure Si and two of half Ge in turn, which a trend with depth will follow. The three planes beside interface 2 have no Ge."], "members": [{"member": "a dangling bond on O, backed by one Si, at H115, 5.4 Å into the amorphous SiO₂ from interface 1, strained Si₀.₇₅Ge₀.₂₅(001) under SiO₂", "note": "At mid-gap HSE06 has the charge −1 when bare, and 0 with the passivant. The stack was built round an H atom at this site, so a larger passivant may have less room than one that was there as the insulator grew. Bare: In HSE06 charge 0 has a partly filled orbital.", "HSE06": -0.91, "HISS": -1.06, "r²SCAN": -0.75}, {"member": "a dangling bond on Si, backed by three O, at H113, 3.6 Å into the amorphous SiO₂ from interface 2, strained Si₀.₇₅Ge₀.₂₅(001) under SiO₂", "note": "The stack was built round an H atom at this site, so a larger passivant may have less room than one that was there as the insulator grew. Bare: In r²SCAN the search found a lower electronic state for charge −1, whose energy is given without a relaxation of its own. Bare: In charge 0 the atoms ended in different forms in HSE06 and r²SCAN, so part of their difference is one of structure.", "HSE06": -5.47, "HISS": -5.75, "r²SCAN": -5.45}, {"member": "a dangling bond on Si, backed by three Si, at H110, 0.8 Å into the Si₀.₇₅Ge₀.₂₅ from interface 2, strained Si₀.₇₅Ge₀.₂₅(001) under SiO₂", "note": "The stack was built round an H atom at this site, so a larger passivant may have less room than one that was there as the insulator grew.", "HSE06": -4.04, "HISS": -4.28, "r²SCAN": -4.09}, {"member": "a dangling bond on Si, backed by two Si and one Ge (a centre of the Pb family), at H106, 0.9 Å into the Si₀.₇₅Ge₀.₂₅ from interface 1, strained Si₀.₇₅Ge₀.₂₅(001) under SiO₂", "note": "The stack was built round an H atom at this site, so a larger passivant may have less room than one that was there as the insulator grew. With the passivant: In HSE06 these atoms have left their sites in the clean stack, by up to 2.7 Å: in charge 0, O107. The energies and levels of such a charge include that rearrangement. ", "HSE06": -4.52, "HISS": -4.82, "r²SCAN": -4.55}, {"member": "a dangling bond on Si, backed by two Si and one Ge (a model of the Pb1 centre), at H109, 1.0 Å into the Si₀.₇₅Ge₀.₂₅ from interface 1, strained Si₀.₇₅Ge₀.₂₅(001) under SiO₂", "note": "The stack was built round an H atom at this site, so a larger passivant may have less room than one that was there as the insulator grew.", "HSE06": -3.81, "HISS": -4.04, "r²SCAN": -3.86}, {"member": "a dangling bond on Si, backed by two Si and one O, at H111, 0.8 Å into the Si₀.₇₅Ge₀.₂₅ from interface 2, strained Si₀.₇₅Ge₀.₂₅(001) under SiO₂", "note": "The stack was built round an H atom at this site, so a larger passivant may have less room than one that was there as the insulator grew.", "HSE06": -4.0, "HISS": -4.23, "r²SCAN": -4.09}], "agreement": {"margin": 0.05, "all methods": {"on_each_member's_sign": {"agree": 6, "disagree": 0}, "on_each_pair's_order": {"agree": 14, "disagree": 0, "too_close_to_tell": 1}}, "HISS against HSE06": {"on_each_member's_sign": {"agree": 6, "disagree": 0}, "on_each_pair's_order": {"agree": 14, "disagree": 0, "too_close_to_tell": 1}, "mean_difference": -0.238, "mean_absolute_difference_as_percent_of_the_mean_size": 6.3, "mean_absolute_difference_in_changes_between_members_as_percent_of_their_mean_size": 3.6}, "r²SCAN against HSE06": {"on_each_member's_sign": {"agree": 6, "disagree": 0}, "on_each_pair's_order": {"agree": 14, "disagree": 0, "too_close_to_tell": 1}, "mean_difference": -0.00667, "mean_absolute_difference_as_percent_of_the_mean_size": 1.8, "mean_absolute_difference_in_changes_between_members_as_percent_of_their_mean_size": 5.9}}}]}